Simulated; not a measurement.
{"fragment": "SiF2I", "formula": "SiF2I", "face": "TaSi₂(10-12)", "about": "Part of a network of reactions for the thermal atomic layer deposition of TaSi2 on itself. The slab was cut from the crystal at rev-vdW-DF2's lattice (a = 4.800, c = 6.586 Å), and is 7.6 Å thick, with its lowest 52% of atoms held and Si outermost. In rev-vdW-DF2 it had the lowest surface energy of 24 endings of 6 low-index faces that aren't polar, each in its smallest cell, at chemical potentials midway between those of the film's equilibria with its two neighbouring solids. In rev-vdW-DF2's tests of this slab with Cl, CO and an adatom, a finer k-mesh than the energies' moved an energy of adsorption by up to 0.009 eV (0.6%), a wider cell (where the site was the same) by 0.01 eV (0.7%), and more held layers by 0.06 eV (3.8%), where the percentages are of those energies' mean size.", "method": "Plane-wave PAW DFT. rev-vdW-DF2 made the structures and vibrations, from starts that learned potentials proposed, and r²SCAN+rVV10, optB88-vdW and RPBE are single points on those structures. optB88-vdW is close kin to rev-vdW-DF2, so their agreement shows little, and RPBE has no dispersion, so it binds large fragments too weakly. A star marks what is adsorbed. Each fragment is alone in its cell on a clean face, where a film that grows is crowded and rough. Energies are electronic, with no zero-point energy unless they say so. The slab is Ta27Si60, with its lowest 45 atoms held, in a cell of 1.53 nm² by 22.5 Å, with a dipole correction. Its k-mesh is 2×2 shifted for structures and 3×3 shifted for energies, which are extrapolated from a Gaussian smearing of 0.2 eV. Each energy had a search for lower electronic states. rev-vdW-DF2's also tested for a magnet, and the other methods have spin only where it found one. Free molecules and solids were relaxed in rev-vdW-DF2 too, in cells and meshes of their own, and each method has one cutoff for them and the slab. Atoms count as bonded within 1.22 times the sum of their covalent radii plus 0.1 Å, and hollows of different stacking aren't told apart. Wavenumbers are with the slab held still, so by the reduced mass the stretch of a bond to one of its atoms is too low, by up to about half where that atom is much the lighter.", "search": "The learned potential PET-MAD relaxed 56 starts, which were made by docking it at random sites. It then tried 32 changes to the lowest. Another learned potential relaxed 96 more starts. DFT relaxed 5 of the proposed structures.", "known_errors": ["Against 9 binding energies of H, O and small molecules on Ru, Rh and Ir, derived from measurements, the mean absolute error was 0.33 eV (29% of the mean size) in rev-vdW-DF2, 0.49 (43%) in r²SCAN+rVV10, 0.33 (29%) in optB88-vdW and 0.29 (25%) in RPBE. In rev-vdW-DF2, all of them were too strong. RPBE's error is mostly that of NH₃ and two alkanes, which it binds too weakly or not at all. In rev-vdW-DF2, 7 differences between them of over 0.2 eV (0.61 on average) were 25% off, and 100% had the right sign. So rev-vdW-DF2 missed our pass mark (0.2 eV and 25%, with differences under 50% off and 85% right in sign). Trends between faces are barely tested. No measured case had a halogen, a precursor or a large ligand, or was on Mo or a compound.", "A random 75 early fragments were searched again, about three times as hard and from another seed. In rev-vdW-DF2 that found a state over 0.1 eV lower (3% of a mean formation energy) in 6 of them, by at most 0.8 eV. The larger ones among them had had about 50 to 65 starts on PET-MAD, where later ones have 112."], "first_starts_that_became_something_else_on_PET-MAD": {"SiF2* + I*": 10, "SiFI* + F*": 2}, "formation_energy_eV": {"reaction": "2 HF(g) + SiH4(g) + HI(g) → SiF2I* + 3.5 H2(g)", "rev-vdW-DF2": -4.2, "r²SCAN+rVV10": -4.35, "optB88-vdW": -4.29, "RPBE": -3.06, "range": "1.29 eV, 32% of their mean size (0.15 eV without RPBE)", "signs": "agree"}, "in_rev-vdW-DF2": {"bonded": "Si to 1 Ta; I to 1 Si and 1 Ta", "bonds_to_the_slab_Å": {"Si2–Ta(s)": [2.57], "I4–Si(s)": [3.09], "I4–Ta(s)": [3.11]}, "own_bonds_Å": {"F1–Si2": 1.62, "Si2–F3": 1.62, "Si2–I4": 2.72}, "bader_charge_e": -0.44, "bader_charges_e": {"F1": -0.86, "Si2": 1.67, "F3": -0.86, "I4": -0.39}, "work_function_eV": {"clean": 4.94, "with_it": 5.16}, "d_band_centre_of_the_bonded_atoms_when_clean_eV": 0.62, "largest_move_of_a_slab_atom_Å": 0.14, "wavenumbers_cm-1": "39 45 57 74 117 132 168 176 274 357 796 823", "poses_and_their_eV_above_it_on_the_structures_mesh": [["Si to 1 Ta; I to 1 Si and 1 Ta", 0.0], ["Si to 1 Si and 1 Ta; I to 1 Si", 0.03], ["Si to 1 Ta; I to 1 Si", 0.16], ["Si to 1 Ta", 0.38]], "structure_Å": "F1 0.00 0.00 2.76; Si2 -1.16 -0.56 1.79; F3 -1.90 -1.60 2.79; I4 -2.88 1.54 1.90; Ta(s) -0.89 -0.90 -0.74; Ta(s) -2.30 2.01 -1.12; Si(s) -4.81 0.90 -0.42"}, "run_times": ["a search for a fragment's poses with the learned potential PET-MAD (91 atoms): 194 s on 16 vCPUs (AMD EPYC).", "relaxations with a learned potential, and not DFT (91 atoms): 16 s on one shared H100.", "rev-vdW-DF2 relaxation of a slab, 6 runs (87 to 91 atoms): 36 to 662 s each on 16 vCPUs (AMD EPYC, Intel Xeon).", "rev-vdW-DF2 single point on a slab, with a search for lower electronic states, 4 runs (87 to 91 atoms): 24 to 433 s each on 16 vCPUs (AMD EPYC, Intel Xeon).", "r²SCAN+rVV10 single point on a slab, with a search for lower electronic states, 2 runs (87 to 91 atoms): 109 to 177 s each on 16 vCPUs (AMD EPYC).", "optB88-vdW single point on a slab, with a search for lower electronic states, 2 runs (87 to 91 atoms): 45 to 115 s each on 16 vCPUs (AMD EPYC, Intel Xeon).", "RPBE single point on a slab, with a search for lower electronic states, 2 runs (87 to 91 atoms): 39 to 50 s each on 16 vCPUs (AMD EPYC).", "rev-vdW-DF2 force constants of an adsorbate by finite differences in the DFT code (91 atoms): 904 s on 16 vCPUs (Intel Xeon)."]}